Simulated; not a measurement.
{"formula": "Cs5Au2", "space_group": "C2/c", "property": "orbital make-up of the electronic states", "method": {"name": "r²SCAN, with Löwdin's projections of the states", "program": "our DFT code", "known_error": "In our tests on 61 crystals, our DFT code and VASP agreed within 0.05 eV on a centre and 1 point on a share nine times in ten, but another choice of orbitals often changes a share by 10 to 60% of itself, and typically moves a centre by 0.1 eV, or by 0.3 for an early metal's d and 0.7 for a metal's p."}, "notes": ["Our DFT code projects the states on free atoms' orbitals, made orthogonal by Löwdin's method, and our own script averages over energy, so counts and shares are approximate.", "The values leave out spin–orbit coupling."], "caution": "Some of these results are doubtful; see the notes after them.", "structure": {"cell": {"a": 19.73, "b": 8.699, "c": 9.813, "beta": 96.64}, "sites": [["Cs", "4e", 0, 0.0639, 0.25], ["Cs", "8f", 0.0836, 0.3893, 0.917], ["Cs", "8f", 0.2185, 0.0745, 0.3318], ["Au", "8f", 0.1032, 0.2158, 0.5804]], "relaxed_in": "r²SCAN", "starting_structure": "a calculated one from the Alexandria database"}, "values": {"filled_shells": null, "shares_at_the_fermi_level_percent": null}, "ground_state": {"method": "r²SCAN", "program": "our DFT code", "energy_above_hull_meV_per_atom": 29, "magnetic_order": "ferromagnetic"}, "notes_on_the_results": {"notes": ["A run for this analysis departs from the ground state's: a moment differs by 0.49 μB. So one of the two isn't converged, or they are in different states. For that reason its figures, which follow, don't count as the crystal's values. Filled states per atom, of the shells that this analysis covers, with their centre, and in brackets their mean energies around the 10% and the 90% mark: Cs 5p, 6.0 electrons at −10.89 eV (−11.13 to −10.68); Au 5d, 9.9 electrons at −3.99 eV (−4.05 to −3.94). Energies are from the Fermi level, and states are counted down to −12 eV, or −17 for Cs 5p. A shell may have gaps between its marks, and a little weight in a distant band can pull either one far out.", "A run for this analysis departs from the ground state's: a moment differs by 0.49 μB. So one of the two isn't converged, or they are in different states. For that reason its figures, which follow, don't count as the crystal's values. States at the Fermi level, per eV and per atom of each element: Au 5d 0.006. So the states there are 100% in other orbitals. All the states, of both spins, per eV and atom: 0.614 at the Fermi level. Below it they average 0.741 over 0.3 eV and 0.286 over 1.5 eV, and above it 0.693 and 1.093. Within 1.5 eV of the Fermi level, and averaged over about 0.1 eV, that density is highest (1.79) at +1.30 eV. Unaveraged, it is under 0.002, as in a gap or a very light band, from about −3.17 to −0.67 eV. The empty d shell of Cs isn't projected on, though those of Ca, Sr and Ba are. So the other atoms' figures take in part of that weight, and can read up to about a fifth higher than they would beside one of those three.", "The remaining notes are on the crystal's structure and ground state.", "DFT often gives a metal weak moments that the real one lacks, so this one's may not be real."]}, "run_times": {"this_property": ["Our DFT code, r²SCAN single point with density of states, 2 runs (14 atoms, 567-point k-mesh for the density of states, spin-polarised): 8.0 min (100 k-points) and 18 min (294 k-points) on 16 vCPUs (Intel Xeon)."]}}